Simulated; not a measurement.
{"formula": "Li2BeGeS4", "space_group": "I-4", "property": "orbital make-up of the electronic states", "method": {"name": "r²SCAN, with Löwdin's projections of the states", "program": "our DFT code", "known_error": "In our tests on 61 crystals, our DFT code and VASP agreed within 0.05 eV on a centre and 1 point on a share nine times in ten, but another choice of orbitals often changes a share by 10 to 60% of itself, and typically moves a centre by 0.1 eV, or by 0.3 for an early metal's d and 0.7 for a metal's p."}, "notes": ["Our DFT code projects the states on free atoms' orbitals, made orthogonal by Löwdin's method, and our own script averages over energy, so counts and shares are approximate.", "A shell's centre is the mean energy of the middle 80% of its filled states, over all its element's atoms, and its marks are the means around their 10% and 90% points. Its count includes its share of the bonds, so a formally empty shell has one too.", "Energies are from the valence-band top, and states are counted down to −17 eV. A shell may have gaps between its marks, so its centre is a mean and needn't be a level. Weight in a distant band can pull a mark far out, and the centre too.", "The shares of the highest filled and the lowest empty state are means over any states that are degenerate with them. Those within 0.3 eV can differ, since a flatter band nearby can outweigh that state.", "The rest of the states lies in shells that aren't named, such as most elements' outer s, or in no orbital, as between the atoms. Most metals' empty p shells aren't projected on, so their neighbours' counts and shares take in part of that weight.", "The remaining notes are on the crystal's structure and ground state.", "The gap in r²SCAN is typically 20 to 30% too narrow, by our tests."], "values": {"filled_shells": {"Ge 4s": {"electrons_per_atom": 1.2, "centre_eV": -9.4, "lower_mark_eV": -13.5, "upper_mark_eV": -6.4}, "Ge 4p": {"electrons_per_atom": 2.2, "centre_eV": null, "lower_mark_eV": null, "upper_mark_eV": -2.0}, "S 3p": {"electrons_per_atom": 4.8, "centre_eV": -1.91, "lower_mark_eV": -4.6, "upper_mark_eV": -0.4}}, "shares_within_0.3_eV_of_the_valence_band_top_percent": {"S 3p": 97, "the rest": 3}, "shares_within_0.3_eV_of_the_conduction_band_bottom_percent": {"S 3p": 48, "Ge 4s": 32, "Ge 4p": 1, "the rest": 19}, "shares_of_the_highest_filled_state_percent": {"S 3p": 98, "the rest": 2}, "shares_of_the_lowest_empty_state_percent": {"S 3p": 51, "Ge 4s": 34, "the rest": 15}}, "structure": {"cell": {"a": 5.516, "c": 9.66}, "sites": [["Li", "2a", 0, 0, 0], ["Li", "2c", 0, 0.5, 0.25], ["Be", "2b", 0, 0, 0.5], ["Ge", "2d", 0, 0.5, 0.75], ["S", "8g", 0.2109, 0.2441, 0.6188]], "relaxed_in": "r²SCAN", "starting_structure": "a calculated one from the Alexandria database"}, "ground_state": {"method": "r²SCAN", "program": "our DFT code", "energy_above_hull_meV_per_atom": 0, "magnetic_order": "none"}, "notes_on_the_results": {"notes": ["Part of Ge 4p lies far down, among the s bands, which pull its lower mark down to −12.1 eV, and can pull its centre too, which comes out at −5.64 eV, so neither is given as a value."]}, "run_times": {"this_property": ["Our DFT code, r²SCAN single point with density of states (8 atoms, 6×6×6 k-mesh, 12×12×12 k-mesh for the density of states): 7 s on 16 vCPUs (AMD EPYC)."]}}